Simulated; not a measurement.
{"formula": "La2Hf2O7", "space_group": "Fd-3m", "property": "vacancy", "of": {"defect": "Hf vacancy", "charge": 0}, "method": {"name": "r²SCAN supercell, relaxed in a fixed cell", "program": "dft", "known_error": "In 25 pure metals the vacancy's energy was 0.3 eV from the measured one on average and up to 1.1 eV off, and five vacancies other than O's in compounds with a gap were 0.2 to 1.1 eV too low; no alloy or metallic compound was checked, and of magnetic compounds only two oxides, whose O vacancies were 0.3 and 0.9 eV too high."}, "notes": ["Those differ slightly, which adds to the error of any difference between the runs, and can by itself fail a check.", "It is in a supercell of 88 atoms that repeats every 10.8 Å.", "In the compound the chemical potential of Hf is at most its element's, and wherever it is lower, the vacancy costs less by as much.", "Only the neutral defect was calculated, though in a crystal with a gap a charged one may cost less.", "The values leave out spin–orbit coupling.", "The remaining notes are on the crystal's structure and ground state.", "The gap in r²SCAN is typically 20 to 30% too narrow, by our tests."], "caution": "Some of these results are doubtful; see the notes after them.", "structure": {"origin_choice": 2, "cell": {"a": 10.773}, "sites": [["La", "16c", 0, 0, 0], ["Hf", "16d", 0.5, 0.5, 0.5], ["O", "8a", 0.125, 0.125, 0.125], ["O", "48f", 0.42, 0.125, 0.125]], "relaxed_in": "r²SCAN", "starting_structure": "a calculated one from the Materials Project"}, "values": {"formation_energy_with_its_atom_put_in_its_element_eV": 16.57, "the_same_with_no_atom_moved_eV": 19.29, "element_as": "hcp Hf (space group P6_3/mmc)", "change_of_net_moment_muB": 2.0}, "ground_state": {"method": "r²SCAN", "program": "dft", "energy_above_hull_meV_per_atom": 0, "magnetic_order": "none"}, "notes_on_the_results": {"notes": ["Relaxing moves the nearest atoms: 6 O by between 0.28 Å inwards and 0.44 Å outwards. That counts only the distance from the site, and the whole move is up to 0.95 Å. The distances that shorten by 0.4 Å or more, to under 3.6 Å, are 1 O–O from 3.12 to 1.32 Å, 2 Hf–O from 4.03 to 3.20 Å and 2 O–O from 3.12 to 2.71 Å.", "The crystal's gap in r²SCAN is 4.76 eV, and the vacancy leaves 1.0 electrons in it, about 0.5 eV above the valence band, and 1.0 empty states in it, about 1.2 eV above the valence band, and 1.0 empty states in it, about 1.8 eV above the valence band. Further filled levels lie up to about 0.1 eV above the valence band.", "Many real oxides, nitrides and halides trap a hole on one or two anions beside a cation's vacancy, and a functional without exact exchange tends to spread it. So such a vacancy's empty levels may lie much deeper in the gap, and nothing here shows that it is a shallow acceptor.", "A learned potential (PET-OMat) gave DFT its first guess. It also pushed the atoms around this vacancy to look for other minima, and the lowest that it reached in that way led DFT to the form that counts. Such a search can miss a still lower one. Four further starting structures for DFT had a new bond or two between the vacancy's anions. Those gave no clearly lower form. Also relaxed: the same site from a starting structure with bonded anions, 0.13 eV higher (its largest move is O's 0.84 Å, its shortest new contact is O–O at 1.23 Å and its highest filled level lies about 0.4 eV above the valence band); the same site from a starting structure with bonded anions, 1.00 eV higher (its largest move is O's 1.89 Å, its shortest new contact is O–O at 1.47 Å and its highest filled level lies about 1.2 eV above the valence band); the same site from a starting structure with bonded anions, 1.46 eV higher (its largest move is O's 0.67 Å, its shortest new contact is O–O at 1.51 Å and its highest filled level lies about 1.0 eV above the valence band); the same site from the undistorted crystal, 1.58 eV higher.", "The remaining notes are on the crystal's structure and ground state.", "Learned potentials relaxed some other structures of this formula and put them higher, and DFT didn't calculate them, so one may still be lower."]}, "run_times": {"this_property": ["The learned potential PET-OMat, relaxations of a supercell with a vacancy (87 atoms, 1 defect position): 77 s on 16 vCPUs (AMD EPYC).", "r²SCAN relaxation in a fixed cell, 11 runs (4 k-points): from 24 s (87 atoms, 7 steps) to 2.4 min (87 atoms, spin-polarised, 12 steps) on 16 vCPUs (AMD EPYC), summing to 12 min.", "r²SCAN single point, 19 runs (87 atoms, spin-polarised): from 18 s (4 k-points) to 3.9 min (3×3×3 k-mesh) on 16 vCPUs (AMD EPYC), summing to 17 min.", "r²SCAN single point, 2 runs (22 atoms): 6 s (16 k-points) and 12 s (108 k-points) on 4 vCPUs (Intel Xeon 6975P-C).", "r²SCAN single point, 2 runs (87 atoms, 4 k-points, spin-polarised): 2.4 to 2.8 min each on 16 vCPUs (AMD EPYC).", "Together these used 9.3 vCPU-hours.", "Its runs, timed or not, include those on the perfect crystal, but not any shared ones behind its element's energy."]}}